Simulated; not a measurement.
{"material": "amorphous Si₀.₉Al₀.₁O₁.₉₅ on GaN", "family": "amorphous insulators on GaN and silicon carbide", "design": {"channel": "GaN", "host": "Si", "guest": "Al", "share": 0.1, "nitrogen": 0}, "what": "one periodic stack of amorphous Si₀.₉Al₀.₁O₁.₉₅ and GaN(0001), with two interfaces", "formula": "Al4Ga120H18N120O89Si37", "method": "Quenched from the melt with the learned potential PET-MAD, and partly relaxed in r²SCAN with the channel's inner planes held. The barriers use this stack's line-up, HSE06 edges for the channel, and dielectric-dependent PBE0 edges for the vibrating glass. The channel is two mirrored halves, whose backs are capped with hydrogen and face each other across a gap.", "check_against_measurements": {"summary": "Barriers for holes were compared with 18 photoemission values from three groups, mostly of simple oxides on GaN. A change of insulator within one group's values was 0.63 eV off, against 1.03 eV for predicting no change, but among the metal oxides alone it was hardly better than predicting no change. Barriers for electrons failed the same check (1.6 eV off, no better than no change), and oxynitrides, the interface's own dipole and the other properties are unchecked.", "properties": {"barrier for holes": {"bar": "missed, with an error in a change of 0.63 eV, where 0.5 was allowed and predicting no change gives 1.03", "least_change_taken_as_resolved": "0.65 eV"}}, "failed": {"barrier for electrons": "an error in a change of 1.63 eV, against a bar of 0.50 and 1.60 for predicting no change"}}, "caveats": ["The hybrid's gaps of these glasses can miss those of real films by about 2 eV either way. Silica's is 9.9 eV against a measured 8.9 (Afanas'ev and Stesmans, 2000), and MgO's barriers on GaN are 2.3 eV for holes and 0.1 for electrons, against a measured 1.2 and 2.8 (Supardan and colleagues, 2019)."], "caution": "Some of these results are doubtful; see the notes after them.", "against_photoemission": "This very pair wasn't compared. In the check's SiO₂ on GaN, the barrier for holes is within 0.1 eV of the median of 2 series of measurements (whose values span 1.2 eV). This design may miss by another amount.", "quench_ps": 13.8, "barriers_ev": {"electrons": 5.501, "holes": 0.663}, "r2scan_gap_at_one_k_point_ev": 0.039, "largest_force_left_ev_angstrom": 0.029, "structure_from_learned_potential": {"lattice_angstrom": [[9.567, 5.524, 0.0], [-9.567, 5.524, 0.0], [0.0, 0.0, 47.615]], "sites_fractional": [["Ga", 0.9972, 0.495, 0.5918], ["Ga", 0.1755, 0.8329, 0.5911], ["Ga", 0.9986, 0.0008, 0.5902], ["Ga", 0.1637, 0.3324, 0.5883], ["Ga", 0.3371, 0.6666, 0.5885], ["Ga", 0.331, 0.1743, 0.5918], ["Ga", 0.4997, 0.4999, 0.5877], ["Ga", 0.6713, 0.8394, 0.5898], ["Ga", 0.5018, 0.0042, 0.5827], ["Ga", 0.6547, 0.3272, 0.5904], ["Ga", 0.8347, 0.6691, 0.5831], ["Ga", 0.8344, 0.1648, 0.59], ["N", 0.1644, 0.6611, 0.5773], ["N", 0.3335, 0.0055, 0.577], ["N", 0.1622, 0.164, 0.5752], ["N", 0.3333, 0.501, 0.5752], ["N", 0.5013, 0.8359, 0.575], ["N", 0.4956, 0.333, 0.5748], ["N", 0.6692, 0.6715, 0.5753], ["N", 0.8337, 0.0005, 0.5752], ["N", 0.6691, 0.1695, 0.5752], ["N", 0.8295, 0.4965, 0.5783], ["N", 0.0075, 0.8334, 0.577], ["N", 0.997, 0.3347, 0.5758], ["Ga", 0.1658, 0.6652, 0.5354], ["Ga", 0.3319, 0.0016, 0.5347], ["Ga", 0.1661, 0.1663, 0.5349], ["Ga", 0.3328, 0.4996, 0.5344], ["Ga", 0.5005, 0.8326, 0.5338], ["Ga", 0.4987, 0.3325, 0.5346], ["Ga", 0.6656, 0.6674, 0.5339], ["Ga", 0.8337, 0.0004, 0.5348], ["Ga", 0.6689, 0.1684, 0.5341], ["Ga", 0.8329, 0.4976, 0.5349], ["Ga", 0.0028, 0.8356, 0.5346], ["Ga", 0.9997, 0.3335, 0.535], ["N", 0.0, 0.5, 0.5213], ["N", 0.1667, 0.8333, 0.5213], ["N", 0.0, 0.0, 0.5213], ["N", 0.1667, 0.3333, 0.5213], ["N", 0.3333, 0.6667, 0.5213], ["N", 0.3333, 0.1667, 0.5213], ["N", 0.5, 0.5, 0.5213], ["N", 0.6667, 0.8333, 0.5213], ["N", 0.5, 0.0, 0.5213], ["N", 0.6667, 0.3333, 0.5213], ["N", 0.8333, 0.6667, 0.5213], ["N", 0.8333, 0.1667, 0.5213], ["Ga", 0.0, 0.5, 0.4802], ["Ga", 0.1667, 0.8333, 0.4802], ["Ga", 0.0, 0.0, 0.4802], ["Ga", 0.1667, 0.3333, 0.4802], ["Ga", 0.3333, 0.6667, 0.4802], ["Ga", 0.3333, 0.1667, 0.4802], ["Ga", 0.5, 0.5, 0.4802], ["Ga", 0.6667, 0.8333, 0.4802], ["Ga", 0.5, 0.0, 0.4802], ["Ga", 0.6667, 0.3333, 0.4802], ["Ga", 0.8333, 0.6667, 0.4802], ["Ga", 0.8333, 0.1667, 0.4802], ["N", 0.1667, 0.6667, 0.4667], ["N", 0.3333, 1.0, 0.4667], ["N", 0.1667, 0.1667, 0.4667], ["N", 0.3333, 0.5, 0.4667], ["N", 0.5, 0.8333, 0.4667], ["N", 0.5, 0.3333, 0.4667], ["N", 0.6667, 0.6667, 0.4667], ["N", 0.8333, 1.0, 0.4667], ["N", 0.6667, 0.1667, 0.4667], ["N", 0.8333, 0.5, 0.4667], ["N", 0.0, 0.8333, 0.4667], ["N", 1.0, 0.3333, 0.4667], ["Ga", 0.1667, 0.6667, 0.4256], ["Ga", 0.3333, 1.0, 0.4256], ["Ga", 0.1667, 0.1667, 0.4256], ["Ga", 0.3333, 0.5, 0.4256], ["Ga", 0.5, 0.8333, 0.4256], ["Ga", 0.5, 0.3333, 0.4256], ["Ga", 0.6667, 0.6667, 0.4256], ["Ga", 0.8333, 1.0, 0.4256], ["Ga", 0.6667, 0.1667, 0.4256], ["Ga", 0.8333, 0.5, 0.4256], ["Ga", 0.0, 0.8333, 0.4256], ["Ga", 1.0, 0.3333, 0.4256], ["N", 0.0, 0.5, 0.4122], ["N", 0.1667, 0.8333, 0.4122], ["N", 0.0, 0.0, 0.4122], ["N", 0.1667, 0.3333, 0.4122], ["N", 0.3333, 0.6667, 0.4122], ["N", 0.3333, 0.1667, 0.4122], ["N", 0.5, 0.5, 0.4122], ["N", 0.6667, 0.8333, 0.4122], ["N", 0.5, 0.0, 0.4122], ["N", 0.6667, 0.3333, 0.4122], ["N", 0.8333, 0.6667, 0.4122], ["N", 0.8333, 0.1667, 0.4122], ["Ga", 0.0, 0.5, 0.3711], ["Ga", 0.1667, 0.8333, 0.3711], ["Ga", 0.0, 0.0, 0.3711], ["Ga", 0.1667, 0.3333, 0.3711], ["Ga", 0.3333, 0.6667, 0.3711], ["Ga", 0.3333, 0.1667, 0.3711], ["Ga", 0.5, 0.5, 0.3711], ["Ga", 0.6667, 0.8333, 0.3711], ["Ga", 0.5, 0.0, 0.3711], ["Ga", 0.6667, 0.3333, 0.3711], ["Ga", 0.8333, 0.6667, 0.3711], ["Ga", 0.8333, 0.1667, 0.3711], ["N", 0.1667, 0.6667, 0.3576], ["N", 0.3333, 1.0, 0.3576], ["N", 0.1667, 0.1667, 0.3576], ["N", 0.3333, 0.5, 0.3576], ["N", 0.5, 0.8333, 0.3576], ["N", 0.5, 0.3333, 0.3576], ["N", 0.6667, 0.6667, 0.3576], ["N", 0.8333, 1.0, 0.3576], ["N", 0.6667, 0.1667, 0.3576], ["N", 0.8333, 0.5, 0.3576], ["N", 0.0, 0.8333, 0.3576], ["N", 1.0, 0.3333, 0.3576], ["H", 0.3333, 1.0, 0.3362], ["H", 0.1667, 0.1667, 0.3362], ["H", 0.3333, 0.5, 0.3362], ["H", 0.5, 0.8333, 0.3362], ["H", 0.6667, 0.6667, 0.3362], ["H", 0.6667, 0.1667, 0.3362], ["H", 0.8333, 0.5, 0.3362], ["H", 0.0, 0.8333, 0.3362], ["H", 1.0, 0.3333, 0.3362], ["Ga", 0.9883, 0.4758, 0.0013], ["Ga", 0.1626, 0.8263, 0.9992], ["Ga", 0.0074, 0.003, 0.0006], ["Ga", 0.1754, 0.3378, 0.9997], ["Ga", 0.3311, 0.6634, 0.0024], ["Ga", 0.3398, 0.1652, 0.0056], ["Ga", 0.5096, 0.4992, 0.9973], ["Ga", 0.6677, 0.8347, 0.0069], ["Ga", 0.5026, 0.0075, 0.9999], ["Ga", 0.6551, 0.3319, 0.9955], ["Ga", 0.8413, 0.6677, 0.998], ["Ga", 0.8391, 0.1761, 0.0033], ["N", 0.1575, 0.6546, 0.0123], ["N", 0.3317, 0.994, 0.0138], ["N", 0.1751, 0.1718, 0.014], ["N", 0.3456, 0.5043, 0.0132], ["N", 0.4992, 0.8354, 0.0132], ["N", 0.4993, 0.3353, 0.0146], ["N", 0.6724, 0.6687, 0.0117], ["N", 0.8357, 0.0031, 0.0126], ["N", 0.6674, 0.1683, 0.0139], ["N", 0.8297, 0.4939, 0.0114], ["N", 0.005, 0.8367, 0.0142], ["N", 0.0126, 0.3304, 0.0168], ["Ga", 0.1645, 0.6648, 0.0544], ["Ga", 0.3328, 0.9984, 0.0552], ["Ga", 0.1675, 0.1683, 0.0552], ["Ga", 0.3351, 0.4995, 0.0543], ["Ga", 0.4987, 0.8341, 0.0555], ["Ga", 0.5014, 0.3347, 0.0552], ["Ga", 0.6672, 0.6643, 0.0546], ["Ga", 0.8355, 0.0023, 0.0554], ["Ga", 0.6661, 0.1676, 0.0545], ["Ga", 0.8321, 0.4984, 0.0536], ["Ga", 0.0009, 0.8337, 0.0546], ["Ga", 0.0025, 0.334, 0.0564], ["N", 0.0, 0.5, 0.068], ["N", 0.1667, 0.8333, 0.068], ["N", 0.0, 0.0, 0.068], ["N", 0.1667, 0.3333, 0.068], ["N", 0.3333, 0.6667, 0.068], ["N", 0.3333, 0.1667, 0.068], ["N", 0.5, 0.5, 0.068], ["N", 0.6667, 0.8333, 0.068], ["N", 0.5, 0.0, 0.068], ["N", 0.6667, 0.3333, 0.068], ["N", 0.8333, 0.6667, 0.068], ["N", 0.8333, 0.1667, 0.068], ["Ga", 0.0, 0.5, 0.1091], ["Ga", 0.1667, 0.8333, 0.1091], ["Ga", 0.0, 0.0, 0.1091], ["Ga", 0.1667, 0.3333, 0.1091], ["Ga", 0.3333, 0.6667, 0.1091], ["Ga", 0.3333, 0.1667, 0.1091], ["Ga", 0.5, 0.5, 0.1091], ["Ga", 0.6667, 0.8333, 0.1091], ["Ga", 0.5, 0.0, 0.1091], ["Ga", 0.6667, 0.3333, 0.1091], ["Ga", 0.8333, 0.6667, 0.1091], ["Ga", 0.8333, 0.1667, 0.1091], ["N", 0.1667, 0.6667, 0.1225], ["N", 0.3333, 1.0, 0.1225], ["N", 0.1667, 0.1667, 0.1225], ["N", 0.3333, 0.5, 0.1225], ["N", 0.5, 0.8333, 0.1225], ["N", 0.5, 0.3333, 0.1225], ["N", 0.6667, 0.6667, 0.1225], ["N", 0.8333, 1.0, 0.1225], ["N", 0.6667, 0.1667, 0.1225], ["N", 0.8333, 0.5, 0.1225], ["N", 0.0, 0.8333, 0.1225], ["N", 1.0, 0.3333, 0.1225], ["Ga", 0.1667, 0.6667, 0.1636], ["Ga", 0.3333, 1.0, 0.1636], ["Ga", 0.1667, 0.1667, 0.1636], ["Ga", 0.3333, 0.5, 0.1636], ["Ga", 0.5, 0.8333, 0.1636], ["Ga", 0.5, 0.3333, 0.1636], ["Ga", 0.6667, 0.6667, 0.1636], ["Ga", 0.8333, 1.0, 0.1636], ["Ga", 0.6667, 0.1667, 0.1636], ["Ga", 0.8333, 0.5, 0.1636], ["Ga", 0.0, 0.8333, 0.1636], ["Ga", 1.0, 0.3333, 0.1636], ["N", 0.0, 0.5, 0.1771], ["N", 0.1667, 0.8333, 0.1771], ["N", 0.0, 0.0, 0.1771], ["N", 0.1667, 0.3333, 0.1771], ["N", 0.3333, 0.6667, 0.1771], ["N", 0.3333, 0.1667, 0.1771], ["N", 0.5, 0.5, 0.1771], ["N", 0.6667, 0.8333, 0.1771], ["N", 0.5, 0.0, 0.1771], ["N", 0.6667, 0.3333, 0.1771], ["N", 0.8333, 0.6667, 0.1771], ["N", 0.8333, 0.1667, 0.1771], ["Ga", 0.0, 0.5, 0.2182], ["Ga", 0.1667, 0.8333, 0.2182], ["Ga", 0.0, 0.0, 0.2182], ["Ga", 0.1667, 0.3333, 0.2182], ["Ga", 0.3333, 0.6667, 0.2182], ["Ga", 0.3333, 0.1667, 0.2182], ["Ga", 0.5, 0.5, 0.2182], ["Ga", 0.6667, 0.8333, 0.2182], ["Ga", 0.5, 0.0, 0.2182], ["Ga", 0.6667, 0.3333, 0.2182], ["Ga", 0.8333, 0.6667, 0.2182], ["Ga", 0.8333, 0.1667, 0.2182], ["N", 0.1667, 0.6667, 0.2316], ["N", 0.3333, 1.0, 0.2316], ["N", 0.1667, 0.1667, 0.2316], ["N", 0.3333, 0.5, 0.2316], ["N", 0.5, 0.8333, 0.2316], ["N", 0.5, 0.3333, 0.2316], ["N", 0.6667, 0.6667, 0.2316], ["N", 0.8333, 1.0, 0.2316], ["N", 0.6667, 0.1667, 0.2316], ["N", 0.8333, 0.5, 0.2316], ["N", 0.0, 0.8333, 0.2316], ["N", 1.0, 0.3333, 0.2316], ["H", 0.3333, 1.0, 0.253], ["H", 0.1667, 0.1667, 0.253], ["H", 0.3333, 0.5, 0.253], ["H", 0.5, 0.8333, 0.253], ["H", 0.6667, 0.6667, 0.253], ["H", 0.6667, 0.1667, 0.253], ["H", 0.8333, 0.5, 0.253], ["H", 0.0, 0.8333, 0.253], ["H", 1.0, 0.3333, 0.253], ["O", 0.4446, 0.0905, 0.9167], ["O", 0.5243, 0.6481, 0.6687], ["O", 0.5617, 0.8902, 0.836], ["O", 0.0415, 0.8857, 0.6691], ["O", 0.938, 0.5768, 0.767], ["O", 0.9476, 0.9501, 0.6261], ["Si", 0.2966, 0.773, 0.6505], ["O", 0.8574, 0.3683, 0.7263], ["O", 0.9886, 0.2858, 0.8254], ["O", 0.7092, 0.6735, 0.9329], ["Si", 0.2106, 0.938, 0.7884], ["O", 0.032, 0.002, 0.8634], ["O", 0.3805, 0.7036, 0.6269], ["O", 0.9912, 0.3816, 0.6781], ["O", 0.8749, 0.2995, 0.973], ["O", 0.9259, 0.6426, 0.9133], ["O", 0.8384, 0.9375, 0.6785], ["Si", 0.3393, 0.8192, 0.9473], ["O", 0.7053, 0.1929, 0.9326], ["Si", 0.9535, 0.3198, 0.7124], ["O", 0.1015, 0.5829, 0.8853], ["O", 0.926, 0.8954, 0.9239], ["O", 0.7337, 0.2991, 0.669], ["O", 0.1056, 0.3712, 0.7258], ["Si", 0.5467, 0.1182, 0.9422], ["O", 0.8874, 0.7993, 0.8316], ["O", 0.6958, 0.4914, 0.7496], ["Si", 0.348, 0.9587, 0.8952], ["O", 0.0441, 0.5435, 0.8144], ["Si", 0.5521, 0.0224, 0.8453], ["O", 0.1529, 0.3318, 0.6259], ["Si", 0.4816, 0.7214, 0.8315], ["O", 0.6575, 0.8434, 0.6278], ["O", 0.4157, 0.6699, 0.8004], ["Si", 0.0179, 0.954, 0.8304], ["O", 0.5793, 0.3015, 0.8666], ["O", 0.4974, 0.9812, 0.7193], ["O", 0.4477, 0.4466, 0.8591], ["O", 0.6979, 0.9202, 0.7275], ["O", 0.4956, 0.9573, 0.9581], ["Si", 0.976, 0.9803, 0.659], ["O", 0.1285, 0.1351, 0.9129], ["O", 0.2884, 0.1847, 0.6281], ["O", 0.2083, 0.6157, 0.6631], ["O", 0.3096, 0.5536, 0.9135], ["O", 0.8615, 0.7681, 0.7594], ["Si", 0.4908, 0.4906, 0.6576], ["O", 0.9688, 0.426, 0.9285], ["Si", 0.0788, 0.2296, 0.8087], ["Si", 0.0783, 0.6154, 0.7831], ["Si", 0.0426, 0.5352, 0.6636], ["O", 0.3371, 0.8265, 0.914], ["O", 0.8257, 0.1611, 0.6273], ["Si", 0.8421, 0.9983, 0.7101], ["O", 0.0412, 0.0697, 0.9657], ["O", 0.8641, 0.3284, 0.7826], ["Si", 0.7266, 0.6199, 0.7691], ["O", 0.16, 0.9588, 0.8196], ["Si", 0.9966, 0.0594, 0.9333], ["O", 0.8015, 0.3645, 0.8343], ["Si", 0.5251, 0.7614, 0.647], ["Si", 0.1757, 0.4193, 0.7567], ["Si", 0.3102, 0.5229, 0.945], ["Si", 0.2167, 0.2582, 0.6459], ["Si", 0.5382, 0.1048, 0.7837], ["O", 0.066, 0.8182, 0.7209], ["O", 0.7176, 0.5736, 0.8611], ["Al", 0.4364, 0.9877, 0.6876], ["O", 0.4534, 0.5155, 0.955], ["Si", 0.8788, 0.7349, 0.9321], ["O", 0.6799, 0.1338, 0.8657], ["Si", 0.7231, 0.2975, 0.8627], ["Si", 0.9231, 0.379, 0.8135], ["Si", 0.8729, 0.2675, 0.939], ["Si", 0.5595, 0.9159, 0.7411], ["Si", 0.9982, 0.8815, 0.7434], ["O", 0.343, 0.4838, 0.7573], ["O", 0.6353, 0.4652, 0.9676], ["O", 0.9662, 0.4702, 0.6326], ["O", 0.9922, 0.0603, 0.8115], ["O", 0.1832, 0.781, 0.7868], ["O", 0.6127, 0.6964, 0.8341], ["O", 0.3308, 0.3807, 0.666], ["O", 0.1993, 0.9505, 0.8946], ["O", 0.4125, 0.9681, 0.8653], ["O", 0.5201, 0.5217, 0.6246], ["O", 0.5203, 0.1873, 0.9701], ["Al", 0.2377, 0.5473, 0.8789], ["O", 0.1192, 0.9681, 0.7659], ["O", 0.7304, 0.5824, 0.8028], ["O", 0.9645, 0.99, 0.7271], ["O", 0.2898, 0.1973, 0.8704], ["O", 0.8206, 0.3958, 0.8879], ["O", 0.5866, 0.998, 0.7708], ["O", 0.923, 0.7232, 0.9641], ["O", 0.4488, 0.7535, 0.7472], ["O", 0.3653, 0.6554, 0.8555], ["O", 0.1603, 0.5493, 0.7669], ["O", 0.2287, 0.8266, 0.6274], ["Si", 0.1595, 0.0683, 0.885], ["O", 0.5551, 0.1087, 0.8181], ["Si", 0.5906, 0.5151, 0.9385], ["O", 0.1869, 0.3739, 0.8719], ["Si", 0.9594, 0.5201, 0.9019], ["O", 0.4656, 0.863, 0.6632], ["O", 0.3708, 0.0436, 0.781], ["O", 0.5557, 0.4359, 0.909], ["O", 0.4648, 0.14, 0.673], ["O", 0.2555, 0.8516, 0.6806], ["Si", 0.5758, 0.4421, 0.8736], ["Al", 0.7904, 0.4009, 0.7574], ["Al", 0.8576, 0.2876, 0.6503], ["O", 0.3429, 0.68, 0.9611], ["O", 0.998, 0.6349, 0.6792], ["O", 0.5829, 0.4235, 0.6687], ["O", 0.0909, 0.143, 0.6653], ["O", 0.2314, 0.2882, 0.8237], ["O", 0.1857, 0.404, 0.9635], ["O", 0.8773, 0.1565, 0.705], ["Si", 0.7356, 0.6613, 0.8315], ["O", 0.6236, 0.2526, 0.769], ["O", 0.2214, 0.8352, 0.963], ["Si", 0.0877, 0.7996, 0.6884], ["O", 0.9093, 0.145, 0.9322], ["Si", 0.2837, 0.3285, 0.8557], ["Si", 0.4517, 0.6407, 0.7686], ["Si", 0.5875, 0.2822, 0.6592], ["O", 0.5836, 0.2655, 0.6249], ["O", 0.6045, 0.6602, 0.7684], ["O", 0.1046, 0.2817, 0.7766]]}, "structure_after_r2scan": {"lattice_angstrom": [[9.567, 5.524, 0.0], [-9.567, 5.524, 0.0], [0.0, 0.0, 47.615]], "sites_fractional": [["Ga", 0.9943, 0.493, 0.5921], ["Ga", 0.1723, 0.8316, 0.5909], ["Ga", 0.9962, 0.9999, 0.5905], ["Ga", 0.1619, 0.3314, 0.5882], ["Ga", 0.334, 0.6658, 0.5886], ["Ga", 0.3301, 0.1736, 0.5924], ["Ga", 0.4965, 0.4991, 0.5877], ["Ga", 0.6688, 0.8392, 0.5906], ["Ga", 0.5005, 0.0046, 0.584], ["Ga", 0.651, 0.3249, 0.5904], ["Ga", 0.8326, 0.6691, 0.5843], ["Ga", 0.8328, 0.1644, 0.5897], ["N", 0.1615, 0.6597, 0.5771], ["N", 0.3318, 0.0047, 0.5771], ["N", 0.1604, 0.1629, 0.5752], ["N", 0.3305, 0.5006, 0.575], ["N", 0.4989, 0.8356, 0.5752], ["N", 0.4932, 0.3329, 0.5746], ["N", 0.6669, 0.6709, 0.5758], ["N", 0.831, 0.9991, 0.5751], ["N", 0.6673, 0.169, 0.575], ["N", 0.8267, 0.4958, 0.5785], ["N", 0.0051, 0.8327, 0.5769], ["N", 0.9953, 0.3342, 0.5756], ["Ga", 0.1654, 0.6648, 0.5356], ["Ga", 0.332, 0.0017, 0.5351], ["Ga", 0.1659, 0.1661, 0.5351], ["Ga", 0.3323, 0.4995, 0.5345], ["Ga", 0.5003, 0.833, 0.5343], ["Ga", 0.4982, 0.3324, 0.5347], ["Ga", 0.6656, 0.6676, 0.5344], ["Ga", 0.8333, 0.0002, 0.535], ["Ga", 0.6683, 0.1679, 0.5343], ["Ga", 0.8326, 0.4977, 0.5353], ["Ga", 0.0024, 0.8354, 0.535], ["Ga", 0.9995, 0.3335, 0.5351], ["N", 0.0, 0.5, 0.5213], ["N", 0.1667, 0.8333, 0.5213], ["N", 0.0, 0.0, 0.5213], ["N", 0.1667, 0.3333, 0.5213], ["N", 0.3333, 0.6667, 0.5213], ["N", 0.3333, 0.1667, 0.5213], ["N", 0.5, 0.5, 0.5213], ["N", 0.6667, 0.8333, 0.5213], ["N", 0.5, 0.0, 0.5213], ["N", 0.6667, 0.3333, 0.5213], ["N", 0.8333, 0.6667, 0.5213], ["N", 0.8333, 0.1667, 0.5213], ["Ga", 0.0, 0.5, 0.4802], ["Ga", 0.1667, 0.8333, 0.4802], ["Ga", 0.0, 0.0, 0.4802], ["Ga", 0.1667, 0.3333, 0.4802], ["Ga", 0.3333, 0.6667, 0.4802], ["Ga", 0.3333, 0.1667, 0.4802], ["Ga", 0.5, 0.5, 0.4802], ["Ga", 0.6667, 0.8333, 0.4802], ["Ga", 0.5, 0.0, 0.4802], ["Ga", 0.6667, 0.3333, 0.4802], ["Ga", 0.8333, 0.6667, 0.4802], ["Ga", 0.8333, 0.1667, 0.4802], ["N", 0.1667, 0.6667, 0.4667], ["N", 0.3333, 1.0, 0.4667], ["N", 0.1667, 0.1667, 0.4667], ["N", 0.3333, 0.5, 0.4667], ["N", 0.5, 0.8333, 0.4667], ["N", 0.5, 0.3333, 0.4667], ["N", 0.6667, 0.6667, 0.4667], ["N", 0.8333, 1.0, 0.4667], ["N", 0.6667, 0.1667, 0.4667], ["N", 0.8333, 0.5, 0.4667], ["N", 0.0, 0.8333, 0.4667], ["N", 1.0, 0.3333, 0.4667], ["Ga", 0.1667, 0.6667, 0.4256], ["Ga", 0.3333, 1.0, 0.4256], ["Ga", 0.1667, 0.1667, 0.4256], ["Ga", 0.3333, 0.5, 0.4256], ["Ga", 0.5, 0.8333, 0.4256], ["Ga", 0.5, 0.3333, 0.4256], ["Ga", 0.6667, 0.6667, 0.4256], ["Ga", 0.8333, 1.0, 0.4256], ["Ga", 0.6667, 0.1667, 0.4256], ["Ga", 0.8333, 0.5, 0.4256], ["Ga", 0.0, 0.8333, 0.4256], ["Ga", 1.0, 0.3333, 0.4256], ["N", 0.0, 0.5, 0.4122], ["N", 0.1667, 0.8333, 0.4122], ["N", 0.0, 0.0, 0.4122], ["N", 0.1667, 0.3333, 0.4122], ["N", 0.3333, 0.6667, 0.4122], ["N", 0.3333, 0.1667, 0.4122], ["N", 0.5, 0.5, 0.4122], ["N", 0.6667, 0.8333, 0.4122], ["N", 0.5, 0.0, 0.4122], ["N", 0.6667, 0.3333, 0.4122], ["N", 0.8333, 0.6667, 0.4122], ["N", 0.8333, 0.1667, 0.4122], ["Ga", 0.0, 0.5, 0.3711], ["Ga", 0.1667, 0.8333, 0.3711], ["Ga", 0.0, 0.0, 0.3711], ["Ga", 0.1667, 0.3333, 0.3711], ["Ga", 0.3333, 0.6667, 0.3711], ["Ga", 0.3333, 0.1667, 0.3711], ["Ga", 0.5, 0.5, 0.3711], ["Ga", 0.6667, 0.8333, 0.3711], ["Ga", 0.5, 0.0, 0.3711], ["Ga", 0.6667, 0.3333, 0.3711], ["Ga", 0.8333, 0.6667, 0.3711], ["Ga", 0.8333, 0.1667, 0.3711], ["N", 0.1667, 0.6667, 0.3576], ["N", 0.3333, 1.0, 0.3576], ["N", 0.1667, 0.1667, 0.3576], ["N", 0.3333, 0.5, 0.3576], ["N", 0.5, 0.8333, 0.3576], ["N", 0.5, 0.3333, 0.3576], ["N", 0.6667, 0.6667, 0.3576], ["N", 0.8333, 1.0, 0.3576], ["N", 0.6667, 0.1667, 0.3576], ["N", 0.8333, 0.5, 0.3576], ["N", 0.0, 0.8333, 0.3576], ["N", 1.0, 0.3333, 0.3576], ["H", 0.3333, 1.0, 0.3362], ["H", 0.1667, 0.1667, 0.3362], ["H", 0.3333, 0.5, 0.3362], ["H", 0.5, 0.8333, 0.3362], ["H", 0.6667, 0.6667, 0.3362], ["H", 0.6667, 0.1667, 0.3362], ["H", 0.8333, 0.5, 0.3362], ["H", 0.0, 0.8333, 0.3362], ["H", 1.0, 0.3333, 0.3362], ["Ga", 0.9896, 0.4773, 0.0006], ["Ga", 0.1635, 0.8269, 0.9987], ["Ga", 0.0087, 0.0041, 0.9999], ["Ga", 0.1758, 0.3386, 0.9995], ["Ga", 0.3322, 0.664, 0.0019], ["Ga", 0.3419, 0.1659, 0.0036], ["Ga", 0.5107, 0.5, 0.9969], ["Ga", 0.669, 0.8354, 0.0042], ["Ga", 0.5028, 0.0061, 0.9999], ["Ga", 0.6556, 0.3332, 0.995], ["Ga", 0.8416, 0.6683, 0.9975], ["Ga", 0.8399, 0.1772, 0.003], ["N", 0.1592, 0.6556, 0.0122], ["N", 0.3327, 0.9948, 0.0135], ["N", 0.1769, 0.1726, 0.0135], ["N", 0.3462, 0.5051, 0.0131], ["N", 0.5, 0.8352, 0.0131], ["N", 0.5, 0.3358, 0.0144], ["N", 0.6731, 0.6692, 0.0117], ["N", 0.8371, 0.0041, 0.0124], ["N", 0.6673, 0.1684, 0.0136], ["N", 0.8309, 0.495, 0.0112], ["N", 0.0061, 0.8376, 0.0138], ["N", 0.0132, 0.3318, 0.0167], ["Ga", 0.1646, 0.6649, 0.0541], ["Ga", 0.3328, 0.9986, 0.0548], ["Ga", 0.168, 0.1684, 0.0546], ["Ga", 0.3352, 0.4997, 0.0541], ["Ga", 0.4993, 0.834, 0.055], ["Ga", 0.501, 0.3346, 0.0548], ["Ga", 0.6673, 0.6649, 0.0541], ["Ga", 0.8351, 0.0017, 0.0548], ["Ga", 0.666, 0.1676, 0.0543], ["Ga", 0.8321, 0.4987, 0.0532], ["Ga", 0.001, 0.8338, 0.0543], ["Ga", 0.0026, 0.3341, 0.0562], ["N", 0.0, 0.5, 0.068], ["N", 0.1667, 0.8333, 0.068], ["N", 0.0, 0.0, 0.068], ["N", 0.1667, 0.3333, 0.068], ["N", 0.3333, 0.6667, 0.068], ["N", 0.3333, 0.1667, 0.068], ["N", 0.5, 0.5, 0.068], ["N", 0.6667, 0.8333, 0.068], ["N", 0.5, 0.0, 0.068], ["N", 0.6667, 0.3333, 0.068], ["N", 0.8333, 0.6667, 0.068], ["N", 0.8333, 0.1667, 0.068], ["Ga", 0.0, 0.5, 0.1091], ["Ga", 0.1667, 0.8333, 0.1091], ["Ga", 0.0, 0.0, 0.1091], ["Ga", 0.1667, 0.3333, 0.1091], ["Ga", 0.3333, 0.6667, 0.1091], ["Ga", 0.3333, 0.1667, 0.1091], ["Ga", 0.5, 0.5, 0.1091], ["Ga", 0.6667, 0.8333, 0.1091], ["Ga", 0.5, 0.0, 0.1091], ["Ga", 0.6667, 0.3333, 0.1091], ["Ga", 0.8333, 0.6667, 0.1091], ["Ga", 0.8333, 0.1667, 0.1091], ["N", 0.1667, 0.6667, 0.1225], ["N", 0.3333, 1.0, 0.1225], ["N", 0.1667, 0.1667, 0.1225], ["N", 0.3333, 0.5, 0.1225], ["N", 0.5, 0.8333, 0.1225], ["N", 0.5, 0.3333, 0.1225], ["N", 0.6667, 0.6667, 0.1225], ["N", 0.8333, 1.0, 0.1225], ["N", 0.6667, 0.1667, 0.1225], ["N", 0.8333, 0.5, 0.1225], ["N", 0.0, 0.8333, 0.1225], ["N", 1.0, 0.3333, 0.1225], ["Ga", 0.1667, 0.6667, 0.1636], ["Ga", 0.3333, 1.0, 0.1636], ["Ga", 0.1667, 0.1667, 0.1636], ["Ga", 0.3333, 0.5, 0.1636], ["Ga", 0.5, 0.8333, 0.1636], ["Ga", 0.5, 0.3333, 0.1636], ["Ga", 0.6667, 0.6667, 0.1636], ["Ga", 0.8333, 1.0, 0.1636], ["Ga", 0.6667, 0.1667, 0.1636], ["Ga", 0.8333, 0.5, 0.1636], ["Ga", 0.0, 0.8333, 0.1636], ["Ga", 1.0, 0.3333, 0.1636], ["N", 0.0, 0.5, 0.1771], ["N", 0.1667, 0.8333, 0.1771], ["N", 0.0, 0.0, 0.1771], ["N", 0.1667, 0.3333, 0.1771], ["N", 0.3333, 0.6667, 0.1771], ["N", 0.3333, 0.1667, 0.1771], ["N", 0.5, 0.5, 0.1771], ["N", 0.6667, 0.8333, 0.1771], ["N", 0.5, 0.0, 0.1771], ["N", 0.6667, 0.3333, 0.1771], ["N", 0.8333, 0.6667, 0.1771], ["N", 0.8333, 0.1667, 0.1771], ["Ga", 0.0, 0.5, 0.2182], ["Ga", 0.1667, 0.8333, 0.2182], ["Ga", 0.0, 0.0, 0.2182], ["Ga", 0.1667, 0.3333, 0.2182], ["Ga", 0.3333, 0.6667, 0.2182], ["Ga", 0.3333, 0.1667, 0.2182], ["Ga", 0.5, 0.5, 0.2182], ["Ga", 0.6667, 0.8333, 0.2182], ["Ga", 0.5, 0.0, 0.2182], ["Ga", 0.6667, 0.3333, 0.2182], ["Ga", 0.8333, 0.6667, 0.2182], ["Ga", 0.8333, 0.1667, 0.2182], ["N", 0.1667, 0.6667, 0.2316], ["N", 0.3333, 1.0, 0.2316], ["N", 0.1667, 0.1667, 0.2316], ["N", 0.3333, 0.5, 0.2316], ["N", 0.5, 0.8333, 0.2316], ["N", 0.5, 0.3333, 0.2316], ["N", 0.6667, 0.6667, 0.2316], ["N", 0.8333, 1.0, 0.2316], ["N", 0.6667, 0.1667, 0.2316], ["N", 0.8333, 0.5, 0.2316], ["N", 0.0, 0.8333, 0.2316], ["N", 1.0, 0.3333, 0.2316], ["H", 0.3333, 1.0, 0.253], ["H", 0.1667, 0.1667, 0.253], ["H", 0.3333, 0.5, 0.253], ["H", 0.5, 0.8333, 0.253], ["H", 0.6667, 0.6667, 0.253], ["H", 0.6667, 0.1667, 0.253], ["H", 0.8333, 0.5, 0.253], ["H", 0.0, 0.8333, 0.253], ["H", 1.0, 0.3333, 0.253], ["O", 0.4459, 0.0926, 0.9162], ["O", 0.5114, 0.6411, 0.6687], ["O", 0.5497, 0.8926, 0.8331], ["O", 0.0263, 0.8777, 0.668], ["O", 0.9319, 0.5756, 0.7677], ["O", 0.9319, 0.942, 0.6255], ["Si", 0.2821, 0.7674, 0.6511], ["O", 0.8499, 0.3676, 0.7262], ["O", 0.9826, 0.2814, 0.8253], ["O", 0.7064, 0.6725, 0.9317], ["Si", 0.2068, 0.9369, 0.7871], ["O", 0.031, 0.9999, 0.8626], ["O", 0.3682, 0.6989, 0.627], ["O", 0.9786, 0.3756, 0.6783], ["O", 0.8747, 0.3011, 0.9729], ["O", 0.9237, 0.6434, 0.9128], ["O", 0.8234, 0.9323, 0.6781], ["Si", 0.3395, 0.8204, 0.9469], ["O", 0.7045, 0.1929, 0.9327], ["Si", 0.9436, 0.3147, 0.7132], ["O", 0.1003, 0.5826, 0.8852], ["O", 0.9214, 0.8962, 0.9232], ["O", 0.7198, 0.2908, 0.6668], ["O", 0.0968, 0.3632, 0.7255], ["Si", 0.5456, 0.1198, 0.9421], ["O", 0.8863, 0.7956, 0.8304], ["O", 0.6949, 0.4966, 0.7492], ["Si", 0.3478, 0.9608, 0.895], ["O", 0.0479, 0.5414, 0.8135], ["Si", 0.5479, 0.0267, 0.8441], ["O", 0.1432, 0.3265, 0.6256], ["Si", 0.4785, 0.7235, 0.8317], ["O", 0.6428, 0.8386, 0.628], ["O", 0.4086, 0.6589, 0.8013], ["Si", 0.0151, 0.9512, 0.8297], ["O", 0.5795, 0.3037, 0.866], ["O", 0.4777, 0.9718, 0.7199], ["O", 0.4462, 0.4458, 0.8575], ["O", 0.6802, 0.9153, 0.7261], ["O", 0.4943, 0.9592, 0.958], ["Si", 0.9602, 0.9729, 0.6587], ["O", 0.1256, 0.1353, 0.9118], ["O", 0.2752, 0.1784, 0.628], ["O", 0.1956, 0.6088, 0.663], ["O", 0.3073, 0.5513, 0.9133], ["O", 0.8551, 0.7694, 0.7617], ["Si", 0.4762, 0.4833, 0.6577], ["O", 0.967, 0.4284, 0.9288], ["Si", 0.0733, 0.2266, 0.8086], ["Si", 0.0756, 0.6142, 0.7825], ["Si", 0.0302, 0.5279, 0.6636], ["O", 0.338, 0.8285, 0.9136], ["O", 0.8176, 0.1552, 0.6268], ["Si", 0.8272, 0.9923, 0.7101], ["O", 0.0453, 0.0689, 0.9648], ["O", 0.8618, 0.3288, 0.7824], ["Si", 0.7178, 0.6192, 0.7698], ["O", 0.1562, 0.9565, 0.8183], ["Si", 0.9962, 0.06, 0.9327], ["O", 0.8034, 0.3707, 0.8341], ["Si", 0.5112, 0.7557, 0.6476], ["Si", 0.1686, 0.4158, 0.7564], ["Si", 0.3103, 0.5241, 0.9448], ["Si", 0.2041, 0.2517, 0.6461], ["Si", 0.5337, 0.1098, 0.7832], ["O", 0.0428, 0.8065, 0.7203], ["O", 0.7144, 0.5759, 0.8614], ["Al", 0.4192, 0.9792, 0.6883], ["O", 0.4536, 0.5173, 0.9546], ["Si", 0.8761, 0.7359, 0.9314], ["O", 0.6791, 0.1353, 0.8641], ["Si", 0.7232, 0.2996, 0.8622], ["Si", 0.9221, 0.3785, 0.8132], ["Si", 0.8724, 0.269, 0.939], ["Si", 0.5462, 0.9124, 0.7417], ["Si", 0.9861, 0.8769, 0.7439], ["O", 0.3359, 0.4807, 0.7568], ["O", 0.6361, 0.4664, 0.9669], ["O", 0.9583, 0.4628, 0.6322], ["O", 0.9883, 0.0571, 0.8108], ["O", 0.1808, 0.7805, 0.785], ["O", 0.6163, 0.7095, 0.8351], ["O", 0.3169, 0.373, 0.6665], ["O", 0.1988, 0.9521, 0.8945], ["O", 0.4108, 0.9728, 0.8647], ["O", 0.4993, 0.5143, 0.6246], ["O", 0.5175, 0.1901, 0.9696], ["Al", 0.2366, 0.5473, 0.8789], ["O", 0.1167, 0.9669, 0.764], ["O", 0.7139, 0.5778, 0.8033], ["O", 0.948, 0.9812, 0.7268], ["O", 0.2881, 0.1971, 0.8695], ["O", 0.8202, 0.3945, 0.8878], ["O", 0.5826, 0.0025, 0.7704], ["O", 0.9199, 0.7264, 0.9634], ["O", 0.4373, 0.7509, 0.7486], ["O", 0.3661, 0.6593, 0.8564], ["O", 0.1535, 0.5483, 0.7645], ["O", 0.2169, 0.8208, 0.6273], ["Si", 0.1583, 0.0683, 0.8842], ["O", 0.5511, 0.1163, 0.8175], ["Si", 0.5888, 0.5146, 0.9379], ["O", 0.1859, 0.3752, 0.8709], ["Si", 0.9581, 0.521, 0.9017], ["O", 0.4507, 0.8562, 0.6636], ["O", 0.3662, 0.0441, 0.7798], ["O", 0.5495, 0.4343, 0.9085], ["O", 0.45, 0.1273, 0.6714], ["O", 0.2386, 0.8439, 0.6805], ["Si", 0.5725, 0.4421, 0.8732], ["Al", 0.7856, 0.4021, 0.758], ["Al", 0.849, 0.2783, 0.6508], ["O", 0.3443, 0.6817, 0.9606], ["O", 0.9825, 0.6287, 0.6775], ["O", 0.5685, 0.413, 0.6668], ["O", 0.0753, 0.1355, 0.6645], ["O", 0.2271, 0.2858, 0.8229], ["O", 0.1857, 0.4056, 0.9634], ["O", 0.866, 0.1519, 0.7046], ["Si", 0.731, 0.6631, 0.8319], ["O", 0.6174, 0.256, 0.7681], ["O", 0.2197, 0.8333, 0.9624], ["Si", 0.0695, 0.7915, 0.6882], ["O", 0.9102, 0.1474, 0.9324], ["Si", 0.2816, 0.3282, 0.8548], ["Si", 0.4429, 0.6362, 0.7691], ["Si", 0.5715, 0.2703, 0.658], ["O", 0.563, 0.2507, 0.6234], ["O", 0.5966, 0.6597, 0.7671], ["O", 0.0971, 0.2796, 0.7765]]}, "definitions": "The barrier for holes is the channel's valence edge less the insulator's, and that for electrons is the insulator's conduction edge less the channel's. By our own rule, the glass's valence edge passes over one filled level for every 20 anions, which in oxides usually puts it 0.2 to 0.7 eV under the highest, and with nitrogen can put it further. Its conduction edge passes over up to as many empty levels that are spread over fewer than ten atoms.", "notes_on_the_results": {"known_limit": "Against 12 measured cases on GaN and SiC, ten of this method's conduction edges were within about 0.8 eV, as often high as low. MgO's was about 3 eV too low, and that of an oxide of Al and Ti 1.5 eV too high. So a change in the barrier for electrons between insulators was no better than predicting none. "}, "run_times": ["r²SCAN and HSE06 on the channel's crystal (4 atoms): 11 s on 16 vCPUs (Intel Xeon).", "melt, quench and vibrations of the glass with PET-MAD, 6 runs (118 atoms): 2,426 to 2,746 s each on 4 vCPUs (AMD EPYC).", "r²SCAN relaxation of the glass in the DFT code, 6 runs (118 atoms): 82 to 181 s each on 16 vCPUs (AMD EPYC, Intel Xeon).", "levels of the glass in the DFT code, once with HSE06 and twice with dielectric-dependent PBE0, 6 runs (118 atoms): 219 to 574 s each on 16 vCPUs (AMD EPYC, Intel Xeon).", "melt and quench of the insulator on the channel with PET-MAD, 10 runs (298 atoms): 605 to 1,744 s each on 16 vCPUs (AMD EPYC, Intel Xeon).", "r²SCAN relaxation of the stack in the DFT code, 10 runs (388 atoms): 229 to 1,072 s each on 16 vCPUs (AMD EPYC, Intel Xeon)."]}